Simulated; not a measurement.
{"formula": "C10H10Na2O8S2", "space_group": "P2_1/c", "property": "point defect", "of": {"defect": "C vacancy", "site": ["C", "4e", 0.4929, 0.1326, 0.8545]}, "method": {"name": "DD-RSH-CAM supercell at one k-point, with the atoms held where r²SCAN+rVV10 left them after a search in PBEsol, and corrected for its size", "program": "VASP 6.6.1, with our DFT code for the band gap and the permittivities, and pydefect 0.10.1 for the correction"}, "notes": ["Only the nearest neighbours are listed, so longer bonds may be left out.", "The remaining notes are on the crystal's structure and ground state.", "The gap in r²SCAN+rVV10 is typically 20 to 30% too narrow, by our tests."], "caution": "Some of these results are doubtful; see the notes after them.", "values": {"host_band_gap_eV": 5.45, "stable_charges": [0, -2], "transition_levels": [{"charges": "0/-2", "above_valence_band_eV": 5.14, "below_conduction_band_eV": 0.3}]}, "structure": {"cell": {"a": 11.388, "b": 5.481, "c": 10.557, "beta": 97.23}, "sites": [["Na", "4e", 0.0874, 0.0976, 0.1599], ["H", "4e", 0.1227, 0.1456, 0.8806], ["H", "4e", 0.1336, 0.5798, 0.2943], ["H", "4e", 0.3156, 0.237, 0.8662], ["H", "4e", 0.3201, 0.5635, 0.6419], ["H", "4e", 0.4674, -0.0196, 0.7919], ["C", "4e", 0.3529, 0.6298, 0.0273], ["C", "4e", 0.3865, 0.6787, 0.6076], ["C", "4e", 0.4077, 0.2232, 0.3968], ["C", "4e", 0.4385, 0.0247, 0.4802], ["C", "4e", 0.4929, 0.1326, 0.8545], ["O", "4e", 0.0922, 0.0752, 0.7979], ["O", "4e", 0.1351, 0.7354, 0.5424], ["O", "4e", 0.1745, 0.1692, 0.5173], ["O", "4e", 0.1833, 0.6077, 0.8395], ["S", "4e", 0.1994, 0.5813, 0.9792]], "relaxed_in": "r²SCAN+rVV10", "starting_structure": "a measured one from the Crystallography Open Database"}, "ground_state": {"method": "r²SCAN+rVV10", "program": "our DFT code", "energy_above_hull_meV_per_atom": 147, "magnetic_order": "none"}, "notes_on_the_results": {"notes": ["Charges from +2 to −2 were calculated, in a supercell of 128 atoms whose images lie 11.0 Å apart. There, at one mean-value k-point, away from Γ, VASP relaxed 13 defect structures with PBEsol, and then, with r²SCAN+rVV10, the best at each charge that the defect held. A relaxation stops, often at its first step in the second functional, once it is predicted to gain under 4 meV more in the first or 8 meV in the second, and that gain is counted. One that runs out of steps may have up to 50 meV left. The size correction (after Kumagai and Oba) uses a static permittivity of 3.8 to 4.8 by axis. Of two sites it is on the one that is lowest at a charge of 0, by 0.38 eV in PBEsol. Its other charges were started only there, and on another site its levels may differ. Of the five sites that C has, only three were calculated.", "VASP then ran DD-RSH-CAM on five of the defect's structures and on the perfect cell, with the atoms held. Those are the states that were stable in r²SCAN or might become so, and the hybrid hasn't tested any other charge. The valence-band top is the perfect cell's highest level, moved by r²SCAN's step from its k-point to the true top, and the gap of 5.4 eV is DD-RSH-CAM's by our DFT code. DD-RSH-CAM's share of exact exchange falls from 100% at short range to 38% at long range, which is the inverse of the crystal's electronic permittivity, and is half way between at 0.4 Å.", "As the Fermi level rises through the gap, the defect's charge goes from 0 to −2. (0/−2) lies 5.14 eV above the valence-band top and 0.30 eV below the conduction-band bottom. It takes more than one electron at once (negative U), and there the charge −1 lies 0.23 eV higher. No positive state was found to be stable in the gap (though the crossing (+2/0) lies only 0.07 eV inside the valence band).", "Counting from the valence-band top, the study from r²SCAN+rVV10's energies, in HSE06's gap of 3.7 eV, has no level in the gap.", "At a charge of 0, one H atom nearby moves 2.1 Å, into the empty site, and then has 1 C at 1.10 Å, while one other H atom moves 1.2 Å, and 3 atoms have between them formed 1 C–H bond of 1.10 Å and 1 C–C bond of 1.50 Å. At a charge of −2, one H atom nearby moves 1.4 Å away from the site, and then has 1 C at 1.11 Å, while 2 other H atoms move 0.7 to 0.9 Å towards the site, and 4 atoms have between them formed 1 C–H bond of 1.11 Å and 1 C–C bond of 1.40 Å.", "At a charge of −2, DD-RSH-CAM leaves a force of 0.8 eV/Å, net of any in the perfect cell, on an atom, so that state might gain up to some tenths of an eV by relaxing.", "It didn't settle on every site, so a lower one may have been missed.", "In the study in r²SCAN, the last electron at a charge of −2 is bound hardly more deeply, if at all, than one that traps itself in the perfect crystal, which gains perhaps 0.31 eV with its self-interaction avoided. So it may belong or pass to the host, and that charge may not be stable. In our tests on nine oxides of Zn, Cd or main-group metals, DD-RSH-CAM's gap was always wider than the measured one, by 0.7 eV on average. So this gap may be too wide, and levels may lie nearer one edge or both than is given.", "The remaining notes are on the crystal's structure and ground state.", "Its volume ends 5% smaller than in the measured structure from which it began."], "on_the_method": {"known_error": "This sort of defect wasn't checked systematically, but donors' levels deeper than 0.1 eV were 0.4 eV from measured ones on average, and anion vacancies' 0.2 eV."}}, "run_times": {"this_property": ["Our DFT code, r²SCAN DFPT permittivity and Born charges with their ground state (64 atoms, 16 k-points, further k-points of its own for the field's response): 50 s on 16 vCPUs (Intel Xeon).", "Our DFT code, RPA@r²SCAN dielectric matrix at one q-point with its ground state (64 atoms, 2 k-points, 2,727 empty bands, 100 eV screening cutoff): 4.2 min on 16 vCPUs (Intel Xeon).", "Our DFT code, DD-RSH-CAM single point (64 atoms, 8 k-points): 2.6 min on 32 vCPUs (Intel Xeon).", "Our DFT code, DD-RSH-CAM's screened stand-in single point with band energies (64 atoms, 8 k-points, bands at 1 k-point): 4.4 min on 32 vCPUs (AMD EPYC).", "Our DFT code, r²SCAN single point, 2 runs (64 atoms): 9 s (16 k-points) and 17 s (72 k-points) on 16 vCPUs (AMD EPYC).", "Our DFT code, r²SCAN single point with band energies, 3 runs (64 atoms): from 10 s (36 k-points, bands at 4 k-points) to 37 s (16 k-points, bands at 67 k-points) on 16 vCPUs (AMD EPYC), summing to 62 s.", "Our DFT code, HSE06 single point with band energies (64 atoms, 8 k-points, bands at 1 k-point): 1.8 min on 32 vCPUs (Intel Xeon).", "Our DFT code, r²SCAN DFPT Γ-point phonons, permittivity and Born charges with their ground state (64 atoms, 16 k-points, further k-points of its own for the field's response): 2.8 min on 16 vCPUs (AMD EPYC).", "pydefect, finite-size charge corrections, 17 runs: 2 to 4 s each on 4 vCPUs, summing to 38 s.", "Its runs, timed or not, include those on the perfect crystal, and the semilocal search for the defect's structures."]}}